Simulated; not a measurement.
{"layers_of": "P", "formula": "P", "series": "Only the coverage changes.", "face": "Ir(111)", "about": "Part of a network of reactions for the thermal atomic layer deposition of Ir on itself. The slab was cut from the crystal at rev-vdW-DF2's lattice (a = 3.859 Å), and is 11.1 Å thick, with its lowest 67% of atoms held. In rev-vdW-DF2's tests of this slab with Cl, CO and an adatom, a finer k-mesh than the energies' moved an energy of adsorption by up to 0.02 eV (1.0%), a wider cell (where the site was the same) by 0.05 eV (2.3%), and more held layers by 0.06 eV (2.9%), where the percentages are of those energies' mean size.", "method": "Plane-wave PAW DFT in our DFT code. rev-vdW-DF2 made the structures and vibrations, from starts that learned potentials proposed, and r²SCAN+rVV10, optB88-vdW and RPBE are single points on those structures. optB88-vdW is close kin to rev-vdW-DF2, so their agreement shows little. RPBE has no dispersion, so it binds large fragments too weakly, to the slab and to each other. A star marks what is adsorbed. Energies are electronic, with no zero-point energy unless they say so. PET-MAD ran with D3 dispersion. The slab is Ir96, with its lowest 64 atoms held, in a cell of 1.03 nm² by 27.5 Å, with a dipole correction. Its k-mesh is 2×2 shifted for structures and 3×3 shifted for energies, which are extrapolated from a Gaussian smearing of 0.2 eV. Each energy had a search for lower electronic states. rev-vdW-DF2's also tested for a magnet, and the other methods have spin only where it found one. Each layer is the lowest that was found with every copy whole and touching the slab, and with no atom of the slab over about 1.8 Å from its site. It has to repeat with the cell, so an order that doesn't fit is missed. Copies may not come within bonding distance, of about 1.25 single bonds, except by metal, Si or B atoms, or as bare P. Nothing here tests a layer against breaking up, or against a compound of the film.", "known_errors": ["Against 9 binding energies of H, O and small molecules on Ru, Rh and Ir, derived from measurements, the mean absolute error was 0.33 eV (29% of the mean size) in rev-vdW-DF2, 0.49 (43%) in r²SCAN+rVV10, 0.33 (29%) in optB88-vdW and 0.29 (25%) in RPBE. In rev-vdW-DF2, all of them were too strong. RPBE's error is mostly that of NH₃ and two alkanes, which it binds too weakly or not at all. In rev-vdW-DF2, 7 differences between them of over 0.2 eV (0.61 on average) were 25% off, and 100% had the right sign. So rev-vdW-DF2 missed our pass mark (0.2 eV and 25%, with differences under 50% off and 85% right in sign). Trends between faces are barely tested. No measured case had a halogen, a precursor or a large ligand, or was on Mo or a compound.", "Against the 7 densest layers seen in vacuum on Ru and Rh, the mean absolute error was 0.10 of a layer (17% of the mean size) in rev-vdW-DF2, 0.14 (23%) in r²SCAN+rVV10, 0.10 (17%) in optB88-vdW and 0.08 (14%) in RPBE. Ours end where one more molecule binds by under 30 kT, partly at assumed temperatures, and Cl's and Br's were 56% and 31% too dense in rev-vdW-DF2, though slow sticking may limit the measured ones. Against 2 measured falls of binding with coverage on Ru, the mean absolute error was 0.18 eV (41% of the mean size) in rev-vdW-DF2, 0.15 (34%) in r²SCAN+rVV10, 0.18 (40%) in optB88-vdW and 0.07 (16%) in RPBE. So rev-vdW-DF2 met our pass mark (20% in the layers, and 0.2 eV and 50% in the falls). No measured case was of a large ligand, or on Mo or a compound.", "For 42 random fragments and faces, a search twice as long from another seed differed by 0.010 eV a copy on average over 216 counts (4% of their mean change with coverage), and 0.24 at worst, where no atom of the slab had moved by over 0.8 Å. Where one had, it was 0.037 eV a copy on average over 69 counts (11% of their mean change with coverage), and 0.23 at worst.", "In 54 random cases with no spin in the narrower cells, VASP's r²SCAN+rVV10 gave the changes in a copy's mean energy with coverage within 0.011 eV of this program's on average (2.4% of their mean size), and 0.05 eV at worst."], "search": "At each count the learned potential PET-MAD began 64 to 128 relaxations, of ordered and random arrangements and of changes to the lowest. Another learned potential also ranked the lowest, with short anneals. DFT relaxed up to 4 of each count, and a lower one may exist.", "reaction": "PH3(g) → P* + 1.5 H2(g)", "how_to_read": "A further copy's energy is the mean for those added since the row before. Structures have z from the clean slab's highest atom. Only the last listed copy vibrates, with everything else still, and it needn't be a typical one.", "clean_face_in_rev-vdW-DF2": {"sides_Å": [[10.91, 0.0], [-5.46, 9.45]], "repeats_of_its_smallest_cell": 16, "work_function_eV": 5.75, "highest_atoms_Å": "Ir 0.00 0.00 -2.18; Ir -1.36 2.36 -2.18; Ir -2.72 4.72 -2.18; Ir -4.09 7.09 -2.18; Ir 2.73 0.00 -2.18; Ir 1.37 2.36 -2.18; Ir 0.00 4.72 -2.18; Ir -1.36 7.09 -2.18; Ir 5.46 0.00 -2.18; Ir 4.10 2.36 -2.18; Ir 2.73 4.72 -2.18; Ir 1.37 7.09 -2.18; Ir 8.19 0.00 -2.18; Ir 6.83 2.36 -2.18; Ir 5.46 4.72 -2.18; Ir 4.10 7.09 -2.18; Ir 0.01 1.57 0.00; Ir -1.35 3.93 0.00; Ir -2.72 6.29 0.00; Ir -4.08 8.66 0.00; Ir 2.74 1.57 0.00; Ir 1.38 3.93 0.00; Ir 0.01 6.29 0.00; Ir -1.35 8.66 0.00; Ir 5.47 1.57 0.00; Ir 4.11 3.93 0.00; Ir 2.74 6.29 0.00; Ir 1.38 8.66 0.00; Ir 8.20 1.57 0.00; Ir 6.83 3.93 0.00; Ir 5.47 6.29 0.00; Ir 4.11 8.66 0.00"}, "layers": [{"copies": 1, "per_nm²": 1.0, "each_further_copy_eV": {"rev-vdW-DF2": -2.37, "r²SCAN+rVV10": -2.56, "optB88-vdW": -2.28, "RPBE": -1.91, "range": "0.65 eV, 29% of their mean size (0.28 eV without RPBE)", "signs": "agree"}, "in_rev-vdW-DF2": {"copies_by_their_bonds": {"P to 3 Ir": 1}, "bonds_to_the_slab_Å": {"P–Ir": "2.30 to 2.31"}, "mean_bader_charge_e": 0.22, "work_function_eV": 5.65, "largest_move_of_a_slab_atom_Å": 0.12, "the_last_copy's_wavenumbers_cm-1": "235 240 372", "structure_Å": "P 8.21 4.71 1.69"}}, {"copies": 4, "per_nm²": 3.9, "each_further_copy_eV": {"rev-vdW-DF2": -2.28, "r²SCAN+rVV10": -2.45, "optB88-vdW": -2.19, "RPBE": -1.81, "range": "0.64 eV, 29% of their mean size (0.26 eV without RPBE)", "signs": "agree"}, "mean_of_all_copies_eV": {"rev-vdW-DF2": -2.3, "r²SCAN+rVV10": -2.47, "optB88-vdW": -2.21, "RPBE": -1.83}, "in_rev-vdW-DF2": {"copies_by_their_bonds": {"P to 3 Ir": 4}, "bonds_to_the_slab_Å": {"P–Ir": "2.31"}, "to_the_nearest_other_copy_Å": "5.45 to 5.46", "mean_bader_charge_e": 0.21, "work_function_eV": 5.41, "largest_move_of_a_slab_atom_Å": 0.09, "the_last_copy's_wavenumbers_cm-1": "233 234 378", "structure_Å": "P 2.74 4.72 1.72; P 0.01 -0.01 1.72; P 8.20 4.72 1.72; P 5.47 -0.01 1.72"}}, {"copies": 6, "per_nm²": 5.8, "each_further_copy_eV": {"rev-vdW-DF2": -1.86, "r²SCAN+rVV10": -1.96, "optB88-vdW": -1.76, "RPBE": -1.34, "range": "0.62 eV, 36% of their mean size (0.20 eV without RPBE)", "signs": "agree"}, "mean_of_all_copies_eV": {"rev-vdW-DF2": -2.15, "r²SCAN+rVV10": -2.3, "optB88-vdW": -2.06, "RPBE": -1.67}, "in_rev-vdW-DF2": {"copies_by_their_bonds": {"P to 3 Ir": 6}, "bonds_to_the_slab_Å": {"P–Ir": "2.28 to 2.38"}, "to_the_nearest_other_copy_Å": "3.08 to 4.03", "mean_bader_charge_e": 0.22, "work_function_eV": 5.32, "largest_move_of_a_slab_atom_Å": 0.21, "the_last_copy's_wavenumbers_cm-1": "230 244 383", "structure_Å": "P -0.16 4.64 1.83; P 2.88 3.05 1.80; P 9.68 0.71 1.81; P -4.10 7.08 1.72; P 1.52 7.21 1.77; P 6.69 2.45 1.77"}}, {"copies": 8, "per_nm²": 7.8, "each_further_copy_eV": {"rev-vdW-DF2": -1.41, "r²SCAN+rVV10": -1.48, "optB88-vdW": -1.29, "RPBE": -0.87, "range": "0.61 eV, 48% of their mean size (0.19 eV without RPBE)", "signs": "agree"}, "mean_of_all_copies_eV": {"rev-vdW-DF2": -1.97, "r²SCAN+rVV10": -2.1, "optB88-vdW": -1.87, "RPBE": -1.47}, "in_rev-vdW-DF2": {"copies_by_their_bonds": {"P to 3 Ir": 8}, "bonds_to_the_slab_Å": {"P–Ir": "2.27 to 2.38"}, "to_the_nearest_other_copy_Å": "2.91 to 3.39", "mean_bader_charge_e": 0.22, "work_function_eV": 5.24, "largest_move_of_a_slab_atom_Å": 0.21, "the_last_copy's_wavenumbers_cm-1": "223 253 387", "structure_Å": "P 1.54 2.45 1.76; P 9.64 0.85 1.89; P 4.13 5.29 1.83; P -1.21 5.42 1.81; P 2.65 7.83 1.88; P -4.06 7.26 1.84; P 6.81 2.57 1.83; P 5.27 -0.08 1.81"}}, {"copies": 10, "per_nm²": 9.7, "each_further_copy_eV": {"rev-vdW-DF2": -0.75, "r²SCAN+rVV10": -0.75, "optB88-vdW": -0.59, "RPBE": -0.19, "range": "0.56 eV, 98% of their mean size (0.16 eV without RPBE)", "signs": "agree"}, "mean_of_all_copies_eV": {"rev-vdW-DF2": -1.72, "r²SCAN+rVV10": -1.83, "optB88-vdW": -1.61, "RPBE": -1.21}, "in_rev-vdW-DF2": {"copies_by_their_bonds": {"P to 3 Ir": 10}, "bonds_to_the_slab_Å": {"P–Ir": "2.27 to 2.40"}, "to_the_nearest_other_copy_Å": "2.77 to 3.09", "contacts_of_bonding_length_between_copies": {"P–P": 2}, "mean_bader_charge_e": 0.21, "work_function_eV": 5.15, "largest_move_of_a_slab_atom_Å": 0.35, "the_last_copy's_wavenumbers_cm-1": "227 257 380", "structure_Å": "P 0.06 3.27 1.90; P -5.44 7.77 1.84; P 8.09 3.21 1.86; P 5.47 4.72 1.80; P 1.57 6.97 1.81; P 9.48 0.68 1.90; P 0.20 9.69 1.86; P 2.83 3.19 1.84; P 2.57 0.09 1.91; P -1.48 6.80 1.86"}}, {"copies": 12, "per_nm²": 11.6, "each_further_copy_eV": {"rev-vdW-DF2": 0.05, "r²SCAN+rVV10": 0.15, "optB88-vdW": 0.29, "RPBE": 0.63, "range": "0.58 eV, 207% of their mean size (0.24 eV without RPBE)", "signs": "agree"}, "mean_of_all_copies_eV": {"rev-vdW-DF2": -1.43, "r²SCAN+rVV10": -1.5, "optB88-vdW": -1.3, "RPBE": -0.91}, "in_rev-vdW-DF2": {"copies_by_their_bonds": {"P to 3 Ir": 12}, "bonds_to_the_slab_Å": {"P–Ir": "2.29 to 2.41"}, "to_the_nearest_other_copy_Å": "2.57 to 2.95", "contacts_of_bonding_length_between_copies": {"P–P": 7}, "mean_bader_charge_e": 0.2, "work_function_eV": 5.0, "largest_move_of_a_slab_atom_Å": 0.26, "the_last_copy's_wavenumbers_cm-1": "234 251 346", "structure_Å": "P -0.13 3.05 1.87; P 1.46 -2.23 1.89; P 5.39 4.65 1.91; P 6.87 2.25 1.91; P 4.00 7.03 1.92; P 2.82 3.07 1.91; P 0.15 0.11 1.86; P 7.96 -0.07 1.85; P 1.37 5.68 1.88; P -1.19 7.19 1.85; P 4.12 0.72 1.87; P 8.30 4.66 1.88"}}, {"copies": 14, "per_nm²": 13.6, "each_further_copy_eV": {"rev-vdW-DF2": -0.09, "r²SCAN+rVV10": 0.05, "optB88-vdW": -0.08, "RPBE": 0.41, "range": "0.50 eV, 317% of their mean size (0.14 eV without RPBE)", "signs": "differ"}, "mean_of_all_copies_eV": {"rev-vdW-DF2": -1.24, "r²SCAN+rVV10": -1.28, "optB88-vdW": -1.12, "RPBE": -0.72}, "in_rev-vdW-DF2": {"copies_by_their_bonds": {"P to 3 Ir": 7, "P to 1 Ir": 4, "P to 2 Ir": 3}, "bonds_to_the_slab_Å": {"P–Ir": "2.31 to 2.43"}, "to_the_nearest_other_copy_Å": "2.22 to 2.83", "contacts_of_bonding_length_between_copies": {"P–P": 11}, "mean_bader_charge_e": 0.14, "work_function_eV": 5.03, "largest_move_of_a_slab_atom_Å": 0.29, "the_last_copy_is_bonded": "P to 3 Ir", "the_last_copy's_wavenumbers_cm-1": "244 263 367", "structure_Å": "P 8.32 3.01 1.89; P 8.36 0.09 1.85; P 2.45 1.85 2.44; P -4.16 8.69 2.40; P 4.85 7.59 2.08; P 3.54 5.23 2.08; P 0.31 1.24 2.42; P 1.70 3.94 2.24; P 6.87 5.64 1.89; P -0.43 4.80 2.17; P 5.32 0.12 1.84; P -1.55 7.21 1.90; P 1.50 7.07 1.90; P 5.32 3.04 1.87"}}, {"copies": 16, "per_nm²": 15.5, "each_further_copy_eV": {"rev-vdW-DF2": 0.52, "r²SCAN+rVV10": 0.75, "optB88-vdW": 0.6, "RPBE": 0.93, "range": "0.41 eV, 59% of their mean size (0.23 eV without RPBE)", "signs": "agree"}, "mean_of_all_copies_eV": {"rev-vdW-DF2": -1.02, "r²SCAN+rVV10": -1.02, "optB88-vdW": -0.91, "RPBE": -0.51}, "in_rev-vdW-DF2": {"copies_by_their_bonds": {"P to 1 Ir": 8, "P to 2 Ir": 6, "P to 3 Ir": 2}, "bonds_to_the_slab_Å": {"P–Ir": "2.29 to 2.44"}, "to_the_nearest_other_copy_Å": "2.24 to 2.53", "contacts_of_bonding_length_between_copies": {"P–P": 26}, "mean_bader_charge_e": 0.1, "work_function_eV": 4.83, "largest_move_of_a_slab_atom_Å": 0.35, "the_last_copy_is_bonded": "P to 1 Ir", "the_last_copy's_wavenumbers_cm-1": "301 328 349", "structure_Å": "P -3.38 5.12 2.05; P 2.85 6.47 2.39; P 4.12 8.31 2.24; P 6.68 2.45 1.84; P 3.53 2.79 2.10; P 1.24 8.62 2.38; P 0.15 5.44 2.65; P 8.34 0.72 2.65; P 0.13 1.75 2.39; P -0.65 9.85 2.05; P -1.50 7.18 1.84; P 1.99 0.45 2.09; P -4.65 7.52 2.10; P 4.72 5.18 2.09; P -1.49 3.90 2.38; P 1.40 3.59 2.24"}}, {"copies": 17, "per_nm²": 16.5, "mean_of_all_copies_eV": {"rev-vdW-DF2": -0.91, "r²SCAN+rVV10": -0.93, "optB88-vdW": -0.81, "RPBE": -0.43}, "in_rev-vdW-DF2": {"copies_by_their_bonds": {"P to 1 Ir": 9, "P to 3 Ir": 5, "P to 2 Ir": 3}, "bonds_to_the_slab_Å": {"P–Ir": "2.27 to 2.88"}, "to_the_nearest_other_copy_Å": "2.17 to 2.78", "contacts_of_bonding_length_between_copies": {"P–P": 23}, "mean_bader_charge_e": 0.09, "work_function_eV": 4.67, "largest_move_of_a_slab_atom_Å": 1.5, "the_last_copy_is_bonded": "P to 3 Ir", "the_last_copy's_wavenumbers_cm-1": "220 290 346", "structure_Å": "P 4.16 8.35 2.22; P 8.22 3.75 1.96; P 10.51 1.01 2.58; P 2.77 1.98 2.48; P 5.45 4.28 1.89; P -0.22 6.28 2.48; P -1.00 8.38 2.62; P 2.70 4.67 1.77; P 2.09 7.45 2.01; P 8.30 1.55 2.50; P 0.08 3.34 1.84; P 6.22 0.22 2.09; P 4.99 2.11 2.57; P 5.24 5.55 3.64; P 8.47 5.95 2.27; P 6.89 7.00 3.36; P -2.96 9.31 1.86"}}, {"copies": 18, "per_nm²": 17.4, "mean_of_all_copies_eV": {"rev-vdW-DF2": -0.82, "r²SCAN+rVV10": -0.83, "optB88-vdW": -0.69, "RPBE": -0.32}, "in_rev-vdW-DF2": {"copies_by_their_bonds": {"P to 1 Ir": 10, "P to 3 Ir": 4, "P to 2 Ir": 4}, "bonds_to_the_slab_Å": {"P–Ir": "2.30 to 2.65"}, "to_the_nearest_other_copy_Å": "2.20 to 2.36", "contacts_of_bonding_length_between_copies": {"P–P": 32}, "mean_bader_charge_e": 0.08, "work_function_eV": 4.46, "largest_move_of_a_slab_atom_Å": 0.22, "the_last_copy_is_bonded": "P to 3 Ir", "the_last_copy's_wavenumbers_cm-1": "224 253 347", "structure_Å": "P 3.75 8.73 2.47; P 6.48 4.00 2.47; P 11.27 0.11 1.85; P 2.10 1.46 2.59; P 4.12 3.89 2.30; P -0.63 6.19 2.59; P -0.97 8.49 2.50; P 1.53 6.22 2.16; P 1.39 8.61 2.30; P 8.88 1.59 2.56; P -0.34 3.01 1.88; P 6.70 1.56 2.17; P 1.76 3.77 2.50; P 4.26 1.49 2.16; P 3.97 6.29 2.17; P 8.54 4.84 1.85; P 6.15 6.31 2.56; P -3.07 7.74 1.88"}}], "denser_layers": "The search stopped once further copies bound over 3.5 eV more weakly than a lone one on PET-MAD. The last rows may lie past any real saturation.", "lower_structures": ["In rev-vdW-DF2, with 17 in the cell, a start in which a copy rose out of contact with the slab ended 0.78 eV a cell lower, so that layer is at best metastable."], "whether_the_methods_agree_on_further_copies": {"margin_eV": 0.05, "on_each_member's_sign": {"agree": 7, "disagree": 1}, "on_each_pair's_order": {"agree": 28, "disagree": 0}}, "doubts": ["Some of these results are doubtful; see the notes after them."], "notes_on_the_results": {"doubts": ["With 17 in the cell, atoms of the slab move by up to 1.5 Å, which the listed structures don't show. So those energies include a lifting of atoms or a rebuilding of the face, which wasn't searched for itself. They can lie several eV a cell above the lowest, so no further copy's energy is listed between such a row and the next."]}, "run_times": ["a search for a fragment's layers with the learned potential PET-MAD (114 atoms): 2,325 s on 16 vCPUs (AMD EPYC).", "anneals by molecular dynamics, and relaxations with a learned potential, and not DFT, 10 runs (97 to 114 atoms): 66 to 130 s each on one shared H100.", "relaxations with a learned potential, and not DFT, 10 runs (97 to 114 atoms): 1 s each on one shared H100.", "rev-vdW-DF2 relaxation of a slab in our DFT code, 38 runs (96 to 114 atoms): 58 to 483 s each on 16 vCPUs (AMD EPYC).", "rev-vdW-DF2 single point on a slab in our DFT code, with a search for lower electronic states, 12 runs (96 to 114 atoms): 30 to 630 s each on 16 vCPUs (AMD EPYC).", "r²SCAN+rVV10 single point on a slab in our DFT code, with a search for lower electronic states, 11 runs (96 to 114 atoms): 206 to 324 s each on 16 vCPUs (AMD EPYC).", "optB88-vdW single point on a slab in our DFT code, with a search for lower electronic states, 11 runs (96 to 114 atoms): 52 to 94 s each on 16 vCPUs (AMD EPYC).", "RPBE single point on a slab in our DFT code, with a search for lower electronic states, 11 runs (96 to 114 atoms): 39 to 73 s each on 16 vCPUs (AMD EPYC).", "rev-vdW-DF2 force constants of an adsorbate by finite differences in our DFT code, 10 runs (97 to 114 atoms): 120 to 147 s each on 16 vCPUs (AMD EPYC)."]}